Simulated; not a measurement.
{"formula": "RbLaUS4", "space_group": "Imma", "property": "band gap", "method": {"name": "HSE06, without phonons or spin–orbit coupling", "program": "dft", "known_error": "We have no test on such magnets, and in our tests on four magnetic dioxides of actinides HSE06 missed the measured gap by 0.3 eV on average."}, "notes": ["Whether the gap is direct is judged in the zone of the magnetic cell, which is twice as large as the crystal's primitive cell and folds its bands.", "Spin–orbit coupling, which is left out, splits a partly filled f shell, and may change this gap markedly.", "The remaining notes are on the crystal's structure and ground state.", "A partly filled 5f shell has several states in r²SCAN, and a calculation can end in one that is up to 0.1 eV per atom above the lowest, with another gap and another ranking of the magnetic orders.", "The ground state's moments on uranium are the spins alone, without the orbital moments that spin–orbit coupling brings. The real moments on uranium, and their order, may be quite different, or they may vanish.", "r²SCAN puts the filled 5f levels of uranium too high and the empty ones too low, so the real gap may be much wider than r²SCAN's.", "r²SCAN+rVV10 can choose the wrong magnetic order, or give one to a crystal that really has none."], "structure": {"cell": {"a": 8.449, "b": 8.869, "c": 12.097}, "sites": [["Rb", "4e", 0, 0.25, 0.6323], ["La", "4a", 0, 0, 0], ["U", "4c", 0.25, 0.25, 0.25], ["S", "8h", 0, 0.0518, 0.238], ["S", "8i", 0.2175, 0.25, 0.0282]], "relaxed_in": "r²SCAN+rVV10", "starting_structure": "a calculated one from the Alexandria database"}, "values": {"band_gap_eV": 2.53, "gap_type": "indirect", "least_direct_gap_eV": 2.57, "band_gap_with_spin_orbit_eV": null}, "ground_state": {"method": "r²SCAN+rVV10", "program": "dft", "energy_above_hull_meV_per_atom": 123, "band_gap_eV": 0.66, "band_gap_with_spin_orbit_eV": 0.49, "magnetic_order": "antiferromagnetic"}, "notes_on_the_results": {"notes": ["HSE06 with spin–orbit coupling isn't set up here for magnets. The change that the coupling makes in r²SCAN+rVV10 would leave a gap of 2.37 eV, but what it does to this partly filled shell there needn't hold in HSE06."]}, "run_times": {"this_property": ["HSE06 single point with band energies, 2 runs (28 atoms, 15 k-points, bands at 5 k-points, spin-polarised): 50 to 89 min each on 32 vCPUs (Intel Xeon).", "PBEsol+U single point, 2 runs (28 atoms, 3 k-points, spin-polarised): 33 s to 8.6 min each on 4 vCPUs (Intel Xeon).", "PBEsol+U search for the lowest filling of the orbitals (28 atoms, 3 k-points, spin-polarised, light settings): 4.0 min on 4 vCPUs (Intel Xeon).", "Together these used 75 vCPU-hours."]}}